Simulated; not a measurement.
{"formula": "CaAu2Al2", "space_group": "P4/nmm", "property": "plasma frequency and Fermi velocity", "method": {"name": "r²SCAN", "program": "The DFT code and BoltzTraP2 26.3.1", "known_error": "In our tests on 28 metals, its plasma frequencies missed the measured ones by 13% in the median and were mostly too high, most of all in the magnets Fe and FeSn, at 1.7 and 2.6 times the measured."}, "notes": ["BoltzTraP2 interpolated the bands from 1650 irreducible k-points. The sums over the Fermi surface are at 300 K, without spin–orbit coupling. The plasma frequency is Drude's, unscreened. All electrons are taken to have one mean free path λ, which isn't calculated. Correlations that make electrons heavier are left out."], "structure": {"origin_choice": 2, "cell": {"a": 4.368, "c": 10.548}, "sites": [["Ca", "2c", 0.25, 0.25, 0.2493], ["Au", "2a", 0.75, 0.25, 0], ["Au", "2c", 0.25, 0.25, 0.6334], ["Al", "2b", 0.75, 0.25, 0.5], ["Al", "2c", 0.25, 0.25, 0.8712]], "relaxed_in": "r²SCAN", "starting_structure": "a calculated one from the Alexandria database"}, "values": {"plasma_frequency_eV": 5.28, "rms_fermi_velocity_1e5_m_per_s": 7.44, "resistivity_times_mean_free_path_1e-16_ohm_m2": 13.5, "lowest_plasma_frequency_eV": 3.08, "highest_plasma_frequency_eV": 6.09, "resistivity_times_mean_free_path_along_best_axis_1e-16_ohm_m2": 10.2, "resistivity_times_mean_free_path_along_worst_axis_1e-16_ohm_m2": 38.0}, "ground_state": {"method": "r²SCAN", "program": "dft", "energy_above_hull_meV_per_atom": 0, "magnetic_order": "none"}, "notes_on_the_results": {"notes": ["The plasma frequency is 6.09 eV in the ab plane and 3.08 along c, with a root mean square of 5.28. On their own k-mesh, these sums have 0.39 states per eV and atom at the Fermi level.", "The resistivity times λ is 10.2 × 10⁻¹⁶ Ω m² in the ab plane and 38.0 along c, with a harmonic mean of 13.5."]}, "run_times": {"this_property": ["r²SCAN single point with band energies (10 atoms, 256 k-points, bands at 50 k-points): 19 s on 4 vCPUs (AMD EPYC).", "r²SCAN single point with band energies, 9 runs (10 atoms, 256 k-points): from 11 s (bands at 252 k-points) to 24 s (bands at 825 k-points) on 16 vCPUs (AMD EPYC), summing to 2.6 min.", "BoltzTraP2, band interpolation and Boltzmann transport, 5 runs (10 atoms, 8 bands): from 6 s (50 irreducible k-points) to 22 s (1,650 irreducible k-points) on 4 vCPUs (Intel Xeon), summing to 54 s.", "Together these used 47 vCPU-minutes."]}}